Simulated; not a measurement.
{"formula": "Sr2ScIrO6", "space_group": "C2/m", "property": "surface energy and work function", "of": {"face": "(0 0 1)", "terminations": ["Sc, with O at 0.94 Å beneath it as cut", "O, with Sr at 0.23 Å beneath it as cut"]}, "method": {"name": "r²SCAN on a slab", "program": "dft", "known_error": "In our r²SCAN tests on four faces of Fe and Ni, work functions were 0.25 to 1.0 eV too low, and Fe's mean surface energy matched measurement; other magnets' are untested."}, "notes": ["The slab was started in the crystal's magnetic order, and no other was tried at the face.", "The surface stress is rough: in our test on one face of a metal, it went from 0.8 to 1.9 N/m with the mesh and the thickness.", "The moments are sizes, for each element's outermost atoms, however deep those lie. Each is within a sphere whose radius is about 0.4 of its atom's shortest bond, so a change in that bond at the face changes the value by that alone.", "The cut breaks 21.8 Sr–O (2.56 to 3.00 Å) and 10.9 Sc–O (2.07 Å) bonds per nm², for the two new faces together.", "The slab's two sides differ, so its energy and stress are their means, and any pair of numbers is in the order of the terminations.", "The slab is bare and stoichiometric. A learned potential (PET-OMat) chose its cut and starting positions, from which r²SCAN relaxed it, with its middle held. A reconstruction may have been missed, and no other thickness was tried.", "The values leave out spin–orbit coupling.", "The remaining notes are on the crystal's structure and ground state.", "Without a U, r²SCAN can turn an insulating oxide or halide with moments into a metal.", "The magnetic orders were compared without spin–orbit coupling, which is strong on Ir, and can change which is lowest.", "r²SCAN can give a metal moments that are too large, or that the real one lacks, and can choose the wrong order."], "caution": "The crystal's structure or ground state is in some doubt; see the notes after the results.", "values": {"mean_surface_energy_J_per_m2": 1.84, "work_function_eV": [2.18, 4.54], "mean_tensile_surface_stress_averaged_over_directions_N_per_m": 0.5, "outer_atoms_move_out_from_slab_middle_A": [{"Sc": -0.15}, {"O": -0.07}], "moment_within_spheres_of_topmost_atoms_μB": [{"Ir": 0.34}, {"Ir": 0.96}], "their_moment_within_spheres_in_the_crystal_μB": [{"Ir": 0.83}, {"Ir": 0.83}]}, "structure": {"cell": {"a": 9.757, "b": 5.629, "c": 5.68, "beta": 125.43}, "sites": [["Sr", "4i", 0.2491, 0, 0.746], ["Sc", "2a", 0, 0, 0], ["Ir", "2d", 0, 0.5, 0.5], ["O", "4i", 0.2573, 0, 0.2042], ["O", "8j", 0.0279, 0.2563, 0.2854]], "relaxed_in": "r²SCAN", "starting_structure": "a calculated one from the Materials Project", "slab": {"atoms": 30, "thickness_A": 13.9, "surface_cell": {"a": 5.63, "b": 5.63, "gamma": 120.0}}}, "ground_state": {"method": "r²SCAN", "program": "dft", "energy_above_hull_meV_per_atom": 0, "magnetic_order": "ferromagnetic"}, "notes_on_the_results": {"notes": ["Another cut of this face gives 1.67 J/m².", "The remaining notes are on the crystal's structure and ground state.", "By the formula's charges, its Ir has four 5d electrons, and in an octahedron spin–orbit coupling usually leaves such an ion with no moment (J = 0). So the real crystal may well have no moments on Ir, and no order of them. In our tests K₂OsBr₆ and Ba₂YIrO₆ kept their moments even with the coupling, though both are really non-magnetic (Warzanowski et al., doi:10.1103/PhysRevB.108.125120, 2023; and Hammerath et al., arXiv:1707.06027, 2017)."]}, "run_times": {"this_property": ["The learned potential PET-OMat, first guess at the structure, which DFT may not use (10 atoms): 8 s on 4 vCPUs (Intel Xeon).", "The learned potential PET-OMat, screening and relaxations of candidate slabs, 3 runs (at most 96 atoms): from 2.1 min (1 face) to 6.2 min (12 faces) on 16 vCPUs, summing to 11 min.", "r²SCAN relaxation in a fixed cell, 5 runs (spin-polarised, cell with vacuum): from 91 s (30 atoms, 49 k-points, 5 steps) to 4.5 min (60 atoms, 28 k-points, 10 steps) on 16 vCPUs (AMD EPYC), summing to 14 min.", "r²SCAN single point (30 atoms, 100 k-points, spin-polarised, cell with vacuum): 9 s on one H100 GPU.", "r²SCAN single point (10 atoms, 1,700 k-points, spin-polarised): 4.7 min on 4 vCPUs (Intel Xeon 6975P-C).", "r²SCAN single point, 8 runs (spin-polarised): from 47 s (10 atoms, 1,400 k-points) to 4.8 min (60 atoms, 60 k-points, cell with vacuum) on 16 vCPUs (AMD EPYC), summing to 19 min.", "Together these used 12 vCPU-hours and 9 s of an H100.", "These runs were for 5 cuts of its faces together."]}}